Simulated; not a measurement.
{"material": "amorphous Ti₀.₈Si₀.₂O₂ on GaN", "family": "amorphous insulators on GaN and silicon carbide", "design": {"channel": "GaN", "host": "Ti", "guest": "Si", "share": 0.2, "nitrogen": 0}, "what": "one cell of amorphous Ti₀.₈Si₀.₂O₂", "formula": "Ti28O70Si7", "method": "Quenched from the melt with the learned potential PET-MAD, which also gave the vibrations, and relaxed with its cell in r²SCAN (our DFT code). The gap with vibrations is from one snapshot, so its difference from the gap at rest is noisy. A gap is at Γ. It passes over one filled level for every 20 anions, and up to as many empty ones that are spread over fewer than ten atoms. The number of empty levels that are passed over is 1 in r²SCAN, 1 in HSE06, and in dielectric-dependent PBE0 1 at rest and 2 in the snapshot. So those four gaps may not all end on the same level. With 1 empty level passed over in each, and the same filled ones, the gaps would be 3.80, 5.03, 6.12 and 5.68 eV. Our DFT code is version 0.2.0, and VASP is version 6.6.1, in our patched build r10. PET-MAD gives forces in two ways, as the gradient of its energy and by a quicker direct prediction, which needn't agree with it. This cell was quenched with the gradient, and the glasses in the method's own check against measurements with the direct forces. The optical permittivity is from r²SCAN in VASP.", "check_against_measurements": {"summary": "Barriers for holes were compared with 18 photoemission values from three groups, mostly of simple oxides on GaN. A change of insulator within one group's values was 0.63 eV off, against 1.03 eV for predicting no change, but among the metal oxides alone it was hardly better than predicting no change. Barriers for electrons failed the same check (1.6 eV off, no better than no change), and oxynitrides, the interface's own dipole and the other properties are unchecked.", "properties": {"barrier for holes": {"bar": "missed, with an error in a change of 0.63 eV, where 0.5 was allowed and predicting no change gives 1.03", "least_change_taken_as_resolved": "0.65 eV"}}, "failed": {"barrier for electrons": "an error in a change of 1.63 eV, against a bar of 0.50 and 1.60 for predicting no change"}}, "known_limit": "Against 12 measured cases on GaN and SiC, ten of this method's conduction edges were within about 0.8 eV, as often high as low. MgO's was about 3 eV too low, and that of an oxide of Al and Ti 1.5 eV too high. So a change in the barrier for electrons between insulators was no better than predicting none.", "caveats": ["By our own rule, a cell is partly crystallised if its cations' strongest Bragg peak is over half a perfect crystal's. Glassy ones have 0.15 to 0.4 of it, and some lie between.", "The hybrid's gaps of these glasses can miss those of real films by about 2 eV either way. Silica's is 9.9 eV against a measured 8.9 (Afanas'ev and Stesmans, 2000), and MgO's barriers on GaN are 2.3 eV for holes and 0.1 for electrons, against a measured 1.2 and 2.8 (Supardan and colleagues, 2019)."], "quench_ps": 14.4, "partly_crystallised": false, "density_g_cm3": 2.696, "optical_permittivity_zz": 3.543, "gap_ev": {"r2scan": 3.795, "hse06": 5.032, "dielectric_dependent_pbe0": 6.124, "dielectric_dependent_pbe0_with_vibrations": 5.697}, "cations": {"Si": {"anions_around": 4.0, "median_bond_angstrom": 1.627}, "Ti": {"anions_around": 4.821, "median_bond_angstrom": 1.846}}, "largest_force_left_ev_angstrom": 0.042, "structure_from_learned_potential": {"lattice_angstrom": [[11.812, 0.0, 0.0], [0.0, 11.812, 0.0], [0.0, 0.0, 11.812]], "sites_fractional": [["O", 0.8716, 0.702, 0.9977], ["O", 0.0594, 0.0154, 0.7418], ["O", 0.1529, 0.8513, 0.8729], ["O", 0.2442, 0.4178, 0.2246], ["O", 0.3941, 0.19, 0.6545], ["O", 0.2763, 0.0163, 0.7693], ["O", 0.971, 0.2999, 0.5457], ["Ti", 0.1083, 0.6524, 0.3786], ["Ti", 0.8427, 0.1282, 0.2739], ["O", 0.6589, 0.6266, 0.9177], ["Ti", 0.8583, 0.2049, 0.5782], ["O", 0.8654, 0.1229, 0.43], ["O", 0.3567, 0.5206, 0.6503], ["Ti", 0.1829, 0.2794, 0.2384], ["Ti", 0.5409, 0.4616, 0.4241], ["O", 0.7605, 0.4133, 0.7253], ["Ti", 0.4664, 0.8301, 0.1408], ["O", 0.1655, 0.4337, 0.994], ["O", 0.214, 0.7892, 0.3942], ["O", 0.6316, 0.0607, 0.0177], ["Ti", 0.5221, 0.6006, 0.975], ["Ti", 0.1404, 0.9978, 0.8834], ["Ti", 0.8258, 0.3324, 0.845], ["O", 0.3798, 0.952, 0.1096], ["O", 0.8134, 0.9445, 0.0692], ["O", 0.5343, 0.5026, 0.0897], ["Ti", 0.2523, 0.0269, 0.1497], ["O", 0.2641, 0.1788, 0.1553], ["O", 0.1567, 0.8411, 0.6527], ["O", 0.8452, 0.6938, 0.2466], ["Si", 0.2343, 0.532, 0.5806], ["O", 0.9627, 0.0709, 0.1967], ["O", 0.5305, 0.6512, 0.6735], ["O", 0.1987, 0.1732, 0.8927], ["Ti", 0.9464, 0.6927, 0.1335], ["O", 0.0679, 0.9569, 0.4634], ["Si", 0.788, 0.8334, 0.6838], ["O", 0.2075, 0.9832, 0.2877], ["O", 0.9788, 0.7015, 0.4326], ["Si", 0.6916, 0.9849, 0.1159], ["O", 0.6559, 0.4599, 0.5255], ["O", 0.8371, 0.271, 0.231], ["O", 0.816, 0.7147, 0.7463], ["Ti", 0.0363, 0.5055, 0.9234], ["Ti", 0.8052, 0.6365, 0.8789], ["Ti", 0.3734, 0.7157, 0.4068], ["Si", 0.1926, 0.9253, 0.4095], ["O", 0.0847, 0.6322, 0.8673], ["O", 0.7117, 0.0651, 0.2259], ["O", 0.4862, 0.6068, 0.4326], ["Ti", 0.5865, 0.1994, 0.9758], ["O", 0.9796, 0.5237, 0.0944], ["Ti", 0.9652, 0.9709, 0.0799], ["Ti", 0.3399, 0.1656, 0.7988], ["O", 0.6952, 0.2707, 0.8936], ["O", 0.8138, 0.934, 0.7754], ["O", 0.0062, 0.8327, 0.1272], ["O", 0.7469, 0.4404, 0.1206], ["O", 0.8764, 0.4971, 0.8821], ["O", 0.7139, 0.2543, 0.5817], ["O", 0.2552, 0.5966, 0.4589], ["O", 0.1478, 0.6059, 0.6525], ["Ti", 0.1093, 0.4923, 0.2028], ["Si", 0.4171, 0.6122, 0.7377], ["O", 0.1015, 0.6559, 0.2189], ["O", 0.1421, 0.9993, 0.0485], ["O", 0.1603, 0.2355, 0.3823], ["O", 0.2144, 0.3955, 0.5693], ["O", 0.8475, 0.9051, 0.3607], ["O", 0.8662, 0.8447, 0.5687], ["Si", 0.6679, 0.3749, 0.6331], ["Ti", 0.1235, 0.2728, 0.5263], ["O", 0.3245, 0.7103, 0.7613], ["O", 0.9016, 0.3087, 0.9901], ["O", 0.6109, 0.8797, 0.1505], ["O", 0.5784, 0.2875, 0.1002], ["O", 0.8915, 0.0563, 0.6169], ["O", 0.0778, 0.5006, 0.3538], ["Ti", 0.9164, 0.9698, 0.4837], ["O", 0.4385, 0.3677, 0.4867], ["O", 0.9757, 0.0315, 0.9283], ["Ti", 0.9142, 0.0501, 0.7825], ["O", 0.4112, 0.7581, 0.2659], ["Ti", 0.5803, 0.7366, 0.5527], ["O", 0.6576, 0.8386, 0.6393], ["O", 0.1567, 0.1535, 0.6067], ["O", 0.8771, 0.2083, 0.7585], ["O", 0.0612, 0.3864, 0.8149], ["O", 0.4559, 0.1712, 0.8961], ["Ti", 0.4013, 0.3412, 0.6374], ["Ti", 0.8343, 0.7531, 0.3914], ["Ti", 0.1834, 0.3294, 0.8812], ["Ti", 0.1931, 0.9935, 0.6369], ["O", 0.309, 0.3299, 0.7869], ["Si", 0.6158, 0.4106, 0.1517], ["O", 0.0461, 0.3404, 0.1889], ["O", 0.2753, 0.9764, 0.5057], ["O", 0.5428, 0.364, 0.6911], ["O", 0.4417, 0.5481, 0.8554], ["O", 0.7012, 0.7101, 0.4543], ["Ti", 0.1717, 0.7306, 0.7581], ["O", 0.5895, 0.4168, 0.2859], ["Ti", 0.888, 0.3726, 0.1235], ["O", 0.4599, 0.7309, 0.0261], ["O", 0.4521, 0.8074, 0.4987]]}, "structure_after_r2scan": {"lattice_angstrom": [[11.627, -0.097, 0.179], [-0.097, 11.901, 0.051], [0.179, 0.051, 11.828]], "sites_fractional": [["O", 0.8759, 0.7043, 0.0042], ["O", 0.0587, 0.0097, 0.7358], ["O", 0.1467, 0.8468, 0.87], ["O", 0.245, 0.4241, 0.2174], ["O", 0.4042, 0.1914, 0.654], ["O", 0.2782, 0.0157, 0.765], ["O", 0.9746, 0.2946, 0.5392], ["Ti", 0.1099, 0.655, 0.3822], ["Ti", 0.8394, 0.1322, 0.2742], ["O", 0.6548, 0.635, 0.9258], ["Ti", 0.8579, 0.2014, 0.5773], ["O", 0.8648, 0.1189, 0.4289], ["O", 0.3551, 0.5183, 0.6533], ["Ti", 0.1862, 0.2825, 0.2307], ["Ti", 0.5476, 0.4641, 0.4239], ["O", 0.7747, 0.4105, 0.7164], ["Ti", 0.461, 0.8322, 0.1384], ["O", 0.1611, 0.419, 0.9778], ["O", 0.2149, 0.7906, 0.3958], ["O", 0.6356, 0.0693, 0.0182], ["Ti", 0.5134, 0.602, 0.9799], ["Ti", 0.1388, 0.993, 0.8779], ["Ti", 0.8391, 0.3376, 0.8385], ["O", 0.38, 0.9563, 0.1058], ["O", 0.8132, 0.9463, 0.0673], ["O", 0.5273, 0.5055, 0.0953], ["Ti", 0.2506, 0.029, 0.1448], ["O", 0.2627, 0.1806, 0.145], ["O", 0.1677, 0.8388, 0.6501], ["O", 0.8467, 0.6878, 0.252], ["Si", 0.2331, 0.5306, 0.5839], ["O", 0.9605, 0.0786, 0.1911], ["O", 0.535, 0.6421, 0.6767], ["O", 0.1919, 0.1681, 0.8854], ["Ti", 0.9513, 0.6953, 0.138], ["O", 0.07, 0.956, 0.4688], ["Si", 0.7865, 0.8333, 0.6905], ["O", 0.2019, 0.9818, 0.2831], ["O", 0.9797, 0.7011, 0.4411], ["Si", 0.6905, 0.9895, 0.1145], ["O", 0.6659, 0.4598, 0.5209], ["O", 0.8297, 0.2746, 0.234], ["O", 0.8178, 0.7166, 0.7531], ["Ti", 0.0317, 0.5015, 0.9267], ["Ti", 0.8049, 0.6415, 0.888], ["Ti", 0.3772, 0.7146, 0.4109], ["Si", 0.1944, 0.9258, 0.4069], ["O", 0.086, 0.6269, 0.8722], ["O", 0.7095, 0.0636, 0.2275], ["O", 0.4882, 0.6061, 0.4327], ["Ti", 0.588, 0.2046, 0.972], ["O", 0.9838, 0.5238, 0.097], ["Ti", 0.9662, 0.9734, 0.0807], ["Ti", 0.3411, 0.1647, 0.796], ["O", 0.7029, 0.2765, 0.8917], ["O", 0.8099, 0.9332, 0.781], ["O", 0.0045, 0.8377, 0.1379], ["O", 0.7446, 0.4431, 0.1164], ["O", 0.8693, 0.5012, 0.888], ["O", 0.7126, 0.253, 0.5805], ["O", 0.2553, 0.5979, 0.4626], ["O", 0.1456, 0.6037, 0.6571], ["Ti", 0.1066, 0.4939, 0.2119], ["Si", 0.4165, 0.6063, 0.7418], ["O", 0.1041, 0.657, 0.2227], ["O", 0.1436, 0.996, 0.043], ["O", 0.1697, 0.2371, 0.3754], ["O", 0.2111, 0.3963, 0.5684], ["O", 0.8501, 0.8997, 0.3625], ["O", 0.8662, 0.8452, 0.5737], ["Si", 0.6753, 0.3762, 0.6299], ["Ti", 0.1291, 0.2704, 0.5207], ["O", 0.3268, 0.7069, 0.7634], ["O", 0.9069, 0.3136, 0.992], ["O", 0.6075, 0.882, 0.1446], ["O", 0.5723, 0.2916, 0.0956], ["O", 0.8859, 0.0539, 0.617], ["O", 0.0762, 0.5025, 0.3613], ["Ti", 0.9146, 0.9686, 0.4844], ["O", 0.4426, 0.3698, 0.4881], ["O", 0.9762, 0.0306, 0.9256], ["Ti", 0.9131, 0.0494, 0.7812], ["O", 0.4144, 0.7627, 0.2698], ["Ti", 0.5801, 0.7367, 0.5606], ["O", 0.6548, 0.8371, 0.6484], ["O", 0.1633, 0.1541, 0.6036], ["O", 0.8799, 0.205, 0.7551], ["O", 0.0364, 0.3802, 0.8113], ["O", 0.4556, 0.1738, 0.8936], ["Ti", 0.4071, 0.3421, 0.6388], ["Ti", 0.8367, 0.7502, 0.3948], ["Ti", 0.1662, 0.3198, 0.8654], ["Ti", 0.197, 0.9922, 0.6319], ["O", 0.3023, 0.3259, 0.7788], ["Si", 0.6109, 0.4122, 0.1493], ["O", 0.0452, 0.3422, 0.194], ["O", 0.2805, 0.9799, 0.4971], ["O", 0.5483, 0.3712, 0.6931], ["O", 0.4375, 0.5438, 0.8603], ["O", 0.7009, 0.708, 0.4608], ["Ti", 0.1729, 0.729, 0.7574], ["O", 0.589, 0.4141, 0.2849], ["Ti", 0.8857, 0.3752, 0.1242], ["O", 0.448, 0.7304, 0.0278], ["O", 0.45, 0.8031, 0.5075]]}, "run_times": ["r²SCAN and HSE06 on the channel's crystal in our DFT code (4 atoms): 11 s on 16 vCPUs (Intel Xeon).", "melt and quench of the insulator on the channel with PET-MAD, 10 runs (282 atoms): 708 to 1,618 s each on 16 vCPUs (AMD EPYC, Intel Xeon).", "r²SCAN relaxation of the stack in our DFT code, 10 runs (372 atoms): 332 to 1,210 s each on 16 vCPUs (AMD EPYC, Intel Xeon).", "melt, quench and vibrations of the glass with PET-MAD, on its energy's gradient, 6 runs (105 atoms): 3,309 to 5,382 s each on 4 vCPUs (AMD EPYC, Intel Xeon).", "r²SCAN relaxation of the glass in our DFT code, 6 runs (105 atoms): 160 to 700 s each on 16 vCPUs (AMD EPYC).", "levels of the glass in our DFT code, once with HSE06 and twice with dielectric-dependent PBE0, 6 runs (105 atoms): 289 to 649 s each on 16 vCPUs (AMD EPYC, Intel Xeon)."]}